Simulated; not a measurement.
{"formula": "CaYGaO4", "space_group": "Pnma", "property": "quasiparticle band gap", "method": {"name": "G₀W₀ from r²SCAN, without phonons or spin–orbit coupling, but for the values that name the coupling", "program": "dft", "known_error": "In our tests on 25 oxides such as SnO₂, CaO and LaAlO₃, G₀W₀ from r²SCAN missed 12 measured band gaps by 0.4 eV on average, either way, and lay 0.3 above 13 edges of absorption."}, "notes": ["For the gap with spin–orbit coupling, each band edge is moved as the coupling moves it in r²SCAN.", "Excitons absorb light below this gap: by some tens of meV in a covalent semiconductor, by up to several tenths of an eV in an oxide, and by 1 to 4 eV where molecular ions or separate groups, such as NO₂⁻ or VO₄³⁻, hold them.", "The DFT code gives the quasiparticle levels, and our own scripts extrapolate them in plane waves and k-points and interpolate them onto a denser mesh of k-points.", "Coordinates of k are in the reciprocal axes of the conventional cell."], "caution": "Some of these results are doubtful; see the notes after them.", "structure": {"cell": {"a": 11.355, "b": 6.56, "c": 5.284}, "sites": [["Ca", "4a", 0, 0, 0], ["Y", "4c", 0.2221, 0.25, 0.497], ["Ga", "4c", 0.4032, 0.25, 0.941], ["O", "4c", 0.0525, 0.25, 0.7068], ["O", "4c", 0.3994, 0.25, 0.2826], ["O", "8d", 0.1699, 0.5323, 0.2713]], "relaxed_in": "r²SCAN", "starting_structure": "a calculated one from the Materials Cloud three-dimensional crystals database, as copied in the data set Massive Atomic Diversity"}, "values": {"band_gap_eV": 6.17, "gap_type": "direct, or nearly so", "valence_top_at": "Γ", "conduction_bottom_at": "Γ", "least_direct_gap_eV": 6.17, "numerical_error_eV": 0.09, "quasiparticle_weight_at_valence_top": 0.78, "quasiparticle_weight_at_conduction_bottom": 0.85, "gap_between_the_same_states_in_r²SCAN_eV": 4.31, "gap_between_the_same_states_with_bare_exchange_eV": 13.7, "band_gap_with_spin_orbit_eV": 6.16, "least_direct_gap_with_spin_orbit_eV": 6.16}, "ground_state": {"method": "r²SCAN", "program": "dft", "energy_above_hull_meV_per_atom": 0, "band_gap_eV": 4.31, "magnetic_order": "none"}, "notes_on_the_results": {"notes": ["Those differ slightly, which adds to the error of any difference between the runs, and can by itself fail a check.", "Other k-points, in another valley or along a flat band, lie so near an edge in energy that whether the gap is direct is too close to tell. Taken at face value, the valence band is about as high at the zone-boundary point k = (0.5, 0, 0.5) as at Γ.", "On 18 k-points, with the screening and the empty bands cut off at 100 eV, G₀W₀'s gap is an unconverged 5.66 eV. Extrapolating the mesh, from 8 and 18 points, changes that by +0.01 eV. Extrapolating the basis, by runs with harder PAW files and cutoffs of up to 260 eV on a coarser mesh, and by a remainder that is fitted to higher cutoffs in small cells, changes it by +0.50 eV. The numerical error is about ±0.09 eV, mostly from the basis.", "Spin–orbit coupling changes r²SCAN's gap by under 0.02 eV."]}, "run_times": {"this_property": ["G₀W₀@r²SCAN quasiparticle energies with their ground state, 2 runs (28 atoms, 1,010 bands, 100 eV screening cutoff): 30 s (8 k-points) and 60 s (18 k-points) on 16 vCPUs (AMD EPYC).", "G₀W₀@r²SCAN quasiparticle energies with their ground state (28 atoms, 2 k-points, 1,010 bands, 100 eV screening cutoff): 29 s on 4 vCPUs (AMD EPYC).", "G₀W₀@r²SCAN quasiparticle energies with their ground state, 2 runs (28 atoms, 2 k-points): 2.9 min (1,094 bands, 105 eV screening cutoff) and 6.8 min (2,026 bands, 165 eV screening cutoff) on 16 vCPUs (AMD EPYC).", "G₀W₀@r²SCAN quasiparticle energies with their ground state (28 atoms, 2 k-points, 3,879 bands, 260 eV screening cutoff): 11 min on 60 vCPUs (Intel Xeon).", "r²SCAN single point with band energies (28 atoms, 24 k-points, bands at 7 k-points): 20 s on 4 vCPUs (AMD EPYC).", "r²SCAN+SOC single point with band energies (28 atoms, 24 k-points, with a search for the band edges over many further k-points): 24 s on 16 vCPUs (AMD EPYC).", "Together these used 14 vCPU-hours."]}}